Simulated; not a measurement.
{"formula": "InNb3Te3", "space_group": "P2_1/m", "property": "orbital make-up of the electronic states", "method": {"name": "r²SCAN+rVV10, with Löwdin's projections of the states", "program": "our DFT code", "known_error": "In our tests on 61 crystals, our DFT code and VASP agreed within 0.05 eV on a centre and 1 point on a share nine times in ten, but another choice of orbitals often changes a share by 10 to 60% of itself, and typically moves a centre by 0.1 eV, or by 0.3 for an early metal's d and 0.7 for a metal's p."}, "notes": ["Our DFT code projects the states on free atoms' orbitals, made orthogonal by Löwdin's method, and our own script averages over energy, so counts and shares are approximate.", "A shell's centre is the mean energy of the middle 80% of its filled states, over all its element's atoms, and its marks are the means around their 10% and 90% points. Its count includes its share of the bonds, so a formally empty shell has one too.", "Energies are from the Fermi level, and states are counted down to −17 eV. A shell may have gaps between its marks, so its centre is a mean and needn't be a level. Weight in a distant band can pull a mark far out, and the centre too.", "Densities of states are of both spins, and are converged to about 5%, except beside narrow peaks and in dips. Those at the Fermi level are averaged over about 0.1 eV, so beside a steep edge they take in its tail.", "The rest of the states lies in shells that aren't named, such as most elements' outer s, or in no orbital, as between the atoms. Most metals' empty p shells aren't projected on, so their neighbours' counts and shares take in part of that weight.", "These states are calculated without spin–orbit coupling, which would split In 5p and Te 5p."], "values": {"filled_shells": {"In 5s": {"electrons_per_atom": 1.7, "centre_eV": -4.19, "lower_mark_eV": -6.6, "upper_mark_eV": -1.2}, "In 5p": {"electrons_per_atom": 1.4, "centre_eV": null, "lower_mark_eV": null, "upper_mark_eV": -0.9}, "Nb 4d": {"electrons_per_atom": 4.3, "centre_eV": -2.13, "lower_mark_eV": -5.2, "upper_mark_eV": -0.5}, "Te 5s": {"electrons_per_atom": 1.7, "centre_eV": -11.8, "lower_mark_eV": -12.4, "upper_mark_eV": -7.9}, "Te 5p": {"electrons_per_atom": 4.2, "centre_eV": -3.41, "lower_mark_eV": -5.5, "upper_mark_eV": -1.3}}, "states_at_the_fermi_level_per_eV_per_atom": 0.39, "mean_states_per_eV_per_atom_in_ranges_from_the_fermi_level": {"−1.5 to 0 eV": 0.74, "−0.3 to 0 eV": 0.57, "0 to 0.3 eV": 0.45, "0 to 1.5 eV": 0.45}, "shares_at_the_fermi_level_percent": {"Nb 4d": 70, "Te 5p": 19, "In 5p": 4, "In 5s": 3, "Te 5s": 1, "the rest": 3}, "states_at_the_fermi_level_per_eV_per_atom_of_its_element": {"In 5s": 0.082, "In 5p": 0.11, "Nb 4d": 0.64, "Te 5s": 0.006, "Te 5p": 0.17}}, "structure": {"cell": {"a": 9.056, "b": 4.86, "c": 9.152, "beta": 119.1}, "sites": [["In", "2e", 0.1959, 0.25, 0.3546], ["Nb", "2e", 0.3262, 0.25, 0.0558], ["Nb", "2e", 0.4642, 0.25, 0.8497], ["Nb", "2e", 0.7262, 0.25, 0.1617], ["Te", "2e", 0.0986, 0.25, 0.6987], ["Te", "2e", 0.5981, 0.25, 0.3881], ["Te", "2e", 0.8141, 0.25, 0.9066]], "relaxed_in": "r²SCAN+rVV10", "starting_structure": "a calculated one from the Open Quantum Materials Database"}, "ground_state": {"method": "r²SCAN+rVV10", "program": "our DFT code", "energy_above_hull_meV_per_atom": 65, "magnetic_order": "none"}, "notes_on_the_results": {"notes": ["Part of In 5p lies far down, among the s bands, which pull its lower mark down to −12.0 eV, and can pull its centre too, which comes out at −4.77 eV, so neither is given as a value.", "Within 1.5 eV of the Fermi level the density of states, per eV and atom and averaged over about 0.1 eV, is highest (1.11) at −1.20 eV. Within 1.5 eV of the Fermi level it is lowest (0.33) at +0.90 eV."]}, "run_times": {"this_property": ["Our DFT code, r²SCAN+rVV10 single point with density of states (14 atoms, 175 k-points, 1,134-point k-mesh for the density of states): 1.9 min on 16 vCPUs (Intel Xeon)."]}}